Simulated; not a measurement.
{"formula": "AgTeSe3", "space_group": "C2/m", "property": "plasma frequency and Fermi velocity", "method": {"name": "r²SCAN+rVV10", "program": "The DFT code and BoltzTraP2 26.3.1", "known_error": "In our tests on 28 metals, its plasma frequencies missed the measured ones by 13% in the median and were mostly too high, most of all in the magnets Fe and FeSn, at 1.7 and 2.6 times the measured."}, "notes": ["BoltzTraP2 interpolated the bands from 516 irreducible k-points. The sums over the Fermi surface are at 300 K, without spin–orbit coupling. The plasma frequency is Drude's, unscreened. All electrons are taken to have one mean free path λ, which isn't calculated. Correlations that make electrons heavier are left out."], "caution": "Some of these results are doubtful; see the notes after them.", "values": {"plasma_frequency_eV": 2.71, "rms_fermi_velocity_1e5_m_per_s": 5.5, "resistivity_times_mean_free_path_1e-16_ohm_m2": 45.7, "lowest_plasma_frequency_eV": 0.53, "highest_plasma_frequency_eV": 4.56, "resistivity_times_mean_free_path_along_best_axis_1e-16_ohm_m2": 17.7, "resistivity_times_mean_free_path_along_worst_axis_1e-16_ohm_m2": 648}, "structure": {"cell": {"a": 19.036, "b": 4.69, "c": 6.425, "beta": 82.03}, "sites": [["Ag", "4i", 0.0381, 0, 0.2796], ["Te", "4i", 0.3448, 0, 0.2134], ["Se", "4i", 0.0897, 0, 0.8553], ["Se", "4i", 0.3029, 0, 0.8383], ["Se", "4i", 0.4127, 0, 0.6183]], "relaxed_in": "r²SCAN+rVV10", "starting_structure": "a calculated one from the Alexandria database"}, "ground_state": {"method": "r²SCAN+rVV10", "program": "dft", "energy_above_hull_meV_per_atom": 93, "magnetic_order": "none"}, "notes_on_the_results": {"notes": ["The plasma frequency is 4.56 eV along b, 0.97 at 16° from the normal to the bc plane and 0.53 at 16° from c, with a root mean square of 2.71. On their own k-mesh, these sums have 0.26 states per eV and atom at the Fermi level.", "The resistivity times λ is 17.7 × 10⁻¹⁶ Ω m² along b, 133 at 12° from [10−1] and 648 at 23° from c, with a harmonic mean of 45.7.", "Its free electrons move almost only along one direction. Such a metal often opens a gap by a Peierls distortion, which needs a larger cell or less symmetry than the relaxation allows.", "The remaining notes are on the crystal's structure and ground state.", "The crystal's relaxation moved far from the starting structure."]}, "run_times": {"this_property": ["r²SCAN+rVV10 single point with band energies, 5 runs (10 atoms, 162 k-points): from 12 s (bands at 69 k-points) to 53 s (bands at 320 k-points) on 16 vCPUs (Intel Xeon), summing to 2.6 min.", "BoltzTraP2, band interpolation and Boltzmann transport, 3 runs (10 atoms, 4 bands): from 2 s (69 irreducible k-points) to 3 s (208 irreducible k-points) on 4 vCPUs (AMD EPYC), summing to 7 s.", "Together these used 42 vCPU-minutes."]}}